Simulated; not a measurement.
{"formula": "BaB2C2", "space_group": "P4/mbm", "property": "plasma frequency and Fermi velocity", "method": {"name": "r²SCAN", "program": "The DFT code and BoltzTraP2 26.3.1", "known_error": "In our tests on 28 metals, its plasma frequencies missed the measured ones by 13% in the median and were mostly too high, most of all in the magnets Fe and FeSn, at 1.7 and 2.6 times the measured."}, "notes": ["BoltzTraP2 interpolated the bands from 945 irreducible k-points. The sums over the Fermi surface are at 300 K, without spin–orbit coupling. The plasma frequency is Drude's, unscreened. All electrons are taken to have one mean free path λ, which isn't calculated. Correlations that make electrons heavier are left out."], "caution": "Some of these results are doubtful; see the notes after them.", "structure": {"cell": {"a": 5.423, "c": 4.523}, "sites": [["Ba", "2a", 0, 0, 0], ["B", "4h", 0.1403, 0.6403, 0.5], ["C", "4h", 0.3427, 0.8427, 0.5]], "relaxed_in": "r²SCAN", "starting_structure": "a calculated one from the Alexandria database"}, "values": {"plasma_frequency_eV": 0.56, "rms_fermi_velocity_1e5_m_per_s": 2.03, "resistivity_times_mean_free_path_1e-16_ohm_m2": 334, "lowest_plasma_frequency_eV": 0.52, "highest_plasma_frequency_eV": 0.58, "resistivity_times_mean_free_path_along_best_axis_1e-16_ohm_m2": 319, "resistivity_times_mean_free_path_along_worst_axis_1e-16_ohm_m2": 369}, "ground_state": {"method": "r²SCAN", "program": "dft", "energy_above_hull_meV_per_atom": 32, "magnetic_order": "none"}, "notes_on_the_results": {"notes": ["The plasma frequency is 0.58 eV in the ab plane and 0.52 along c, with a root mean square of 0.56. On their own k-mesh, these sums have 0.039 states per eV and atom at the Fermi level.", "The resistivity times λ is 319 × 10⁻¹⁶ Ω m² in the ab plane and 369 along c, with a harmonic mean of 334.", "In this method it has few carriers, whose number rests on a slight overlap of the bands, so these figures are only rough.", "The remaining notes are on the crystal's structure and ground state.", "The ground state's bands, in r²SCAN, touch or overlap only slightly, and that functional can close a real gap."]}, "run_times": {"this_property": ["r²SCAN single point with band energies (10 atoms, 300 k-points, bands at 64 k-points): 12 s on 4 vCPUs (AMD EPYC).", "r²SCAN single point with band energies, 6 runs (10 atoms, 300 k-points): from 6 s (bands at 156 k-points) to 11 s (bands at 945 k-points) on 16 vCPUs (AMD EPYC), summing to 48 s.", "BoltzTraP2, band interpolation and Boltzmann transport, 4 runs (10 atoms, 6 bands): from 3 s (64 irreducible k-points) to 8 s (945 irreducible k-points) on 4 vCPUs (AMD EPYC), summing to 18 s.", "Together these used 15 vCPU-minutes."]}}